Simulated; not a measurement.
{"formula": "KPb2Br5", "space_group": "P2_1/c", "property": "refractive index and optical absorption", "method": {"name": "r²SCAN+rVV10 by independent particles, moved to HSE06's gap, without excitons, local fields, phonons or spin–orbit coupling", "program": "dft", "known_error": "In our tests on 54 crystals with direct gaps over 1.2 eV, it missed the refractive index measured below the gap by 3% on average, while Abbe numbers were about a quarter too high, and absorption near the edge was often only half the measured."}, "notes": ["If p, d or f levels of Pb form a band edge, spin–orbit coupling mixes them, which can brighten a weak or forbidden transition, though not one that parity forbids.", "The onsets share the error of HSE06's gap. In our tests on ten halides of Tl or Pb, HSE06 without spin–orbit coupling missed the measured gap by 0.3 eV on average, either way.", "In our tests on five halides of Tl or Pb, HSE06's gap with the coupling was 0.4 to 1.0 eV narrower than the measured one.", "Coordinates of k are in the reciprocal axes of the conventional cell.", "The remaining notes are on the crystal's structure and ground state.", "Without spin–orbit coupling, the gap in r²SCAN+rVV10 of a halide of Tl or Pb is typically about 10% too narrow.", "With spin–orbit coupling a gap in r²SCAN+rVV10 is usually too narrow, so it needn't be nearer the real one than the gap without."], "caution": "Some of these results are doubtful; see the notes after them.", "values": {"refractive_index_at_long_wavelengths": 2.18, "electronic_permittivity": 4.75, "refractive_index_at_589_nm": 2.28, "refractive_index_at_589_nm_by_polarisation": {"along b": 2.27, "at 39° from c": 2.28, "at 39° from a": 2.29}, "birefringence_at_long_wavelengths": 0.023, "birefringence_at_589_nm": 0.024, "abbe_number": 16, "onset_of_direct_absorption_at_1_per_μm_eV": 4.09, "onset_above_band_gap_eV": 0.19, "onset_of_direct_absorption_at_10_per_μm_eV": 4.23, "direct_absorption_at_589_nm_per_μm": 0, "efficiency_of_an_ideal_solar_cell_0.5_μm_thick_by_direct_absorption_percent": 0.0}, "measured": ["The measured optical gap is about 3.46 eV, at an unstated temperature, taken here to be of the form with space group P2_1/c (quoted by Vu et al., RSC Advances, 2020).", "A measured optical gap includes the effect of vibrations, which usually narrow it, by as much as 1 eV in the widest gaps. The exciton's binding lowers it too, and only some calculations include that. It can lie above a calculated one where the gap is indirect or forbidden, or where it is read from a Tauc plot, which depends on the kind of transition that is assumed.", "Measured: refractive index 2.247 (monoclinic, at 630 nm, greatest principal value).", "Measured: refractive index 2.189 (monoclinic, at 630 nm, least principal value)."], "structure": {"cell": {"a": 9.214, "b": 8.318, "c": 13.005, "beta": 90.01}, "sites": [["K", "4e", 0.0078, 0.0516, 0.3289], ["Pb", "4e", 0.2446, 0.5717, 0.4937], ["Pb", "4e", 0.4892, -0.0082, 0.6766], ["Br", "4e", 0.043, 0.1803, 0.083], ["Br", "4e", 0.267, 0.1548, 0.8122], ["Br", "4e", 0.2632, 0.6885, 0.7211], ["Br", "4e", 0.2749, 0.5376, 0.9981], ["Br", "4e", 0.4569, 0.1657, 0.0979]], "relaxed_in": "r²SCAN+rVV10", "starting_structure": "a calculated one from the Materials Project"}, "ground_state": {"method": "r²SCAN+rVV10", "program": "dft", "energy_above_hull_meV_per_atom": 0, "magnetic_order": "none"}, "notes_on_the_results": {"notes": ["Every transition is moved up by 0.46 eV, which makes the least direct gap 4.06 eV, as in HSE06. The band gap in HSE06 is 3.90 eV, and without phonons nothing is absorbed between the two.", "The transition across r²SCAN+rVV10's least direct gap, at a point near k = (0.38, 0, 0.02), is weak: its Kane energy 2|p|²/m is 0.11 eV, as a mean over polarisations. The first transition at that point whose mean Kane energy is 1 eV or more lies 0.49 eV higher.", "The polarisations' onsets lie close together: their spread, from where one reaches 1 per μm to where all do, is 0.03 eV.", "Up to 11 eV, the mean ε₂, smoothed by 0.1 eV, has a peak of 10 at 5.9 eV.", "Spin–orbit coupling, which is left out, narrows the least direct gap by 0.69 eV, and may move the onsets by as much.", "The remaining notes are on the crystal's structure and ground state.", "Learned potentials relaxed some other structures of this formula and put them higher, and DFT didn't calculate them, so one may still be lower.", "The ground state's band edges weren't searched for again with spin–orbit coupling, so its gap with that may be too wide."]}, "run_times": {"this_property": ["HSE06 single point with band energies (32 atoms, 8 k-points, bands at 8 k-points): 46 s on 32 vCPUs (AMD EPYC).", "r²SCAN+rVV10 single point with independent-particle optics (32 atoms, 18 k-points, 317 bands, k·p interpolation between the k-points): 83 s on 16 vCPUs (AMD EPYC).", "r²SCAN+rVV10 single point with independent-particle optics (32 atoms, 18 k-points, 1 k-point for the optics, 82 empty bands): 46 s on 16 vCPUs (AMD EPYC).", "Together these used 59 vCPU-minutes."]}}